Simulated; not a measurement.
{"formula": "AgCuS", "space_group": "Pnma", "property": "refractive index and optical absorption", "method": {"name": "r²SCAN by independent particles, moved to HSE06's gap, without excitons, local fields, phonons or spin–orbit coupling", "program": "dft", "known_error": "In our tests on 54 crystals with direct gaps over 1.2 eV, it missed the refractive index measured below the gap by 3% on average, while Abbe numbers were about a quarter too high, and absorption near the edge was often only half the measured."}, "notes": ["The onsets share the error of HSE06's gap. In our tests on 80 compounds of Cu or Ag, HSE06 missed the measured gap by 0.35 eV on average, and was usually too narrow.", "The remaining notes are on the crystal's structure and ground state.", "A measured crystal that otherwise matches it is reported with a distortion to a lower symmetry, which the calculated one lacks.", "r²SCAN puts Cu's and Ag's filled d levels too high, so such a compound's gap is typically 0.6 to 1.1 eV too narrow, and can close."], "caution": "Some of these results are doubtful; see the notes after them.", "structure": {"cell": {"a": 8.156, "b": 3.98, "c": 6.577}, "sites": [["Ag", "4c", 0.0127, 0.25, 0.1787], ["Cu", "4c", 0.2401, 0.25, 0.8015], ["S", "4c", 0.2268, 0.25, 0.4519]], "relaxed_in": "r²SCAN", "starting_structure": "a measured one from the Crystallography Open Database"}, "values": {"refractive_index_at_long_wavelengths": 3.07, "electronic_permittivity": 9.45, "refractive_index_at_589_nm": 3.35, "refractive_index_at_589_nm_by_polarisation": {"along a": 3.21, "along b": 3.65, "along c": 3.21}, "birefringence_at_long_wavelengths": 0.326, "birefringence_at_589_nm": 0.443, "abbe_number": null, "onset_of_direct_absorption_at_1_per_μm_eV": 1.36, "onset_above_band_gap_eV": 0.14, "onset_of_direct_absorption_at_10_per_μm_eV": 1.76, "direct_absorption_at_589_nm_per_μm": 11, "efficiency_of_an_ideal_solar_cell_0.5_μm_thick_by_direct_absorption_percent": 29.3}, "ground_state": {"method": "r²SCAN", "program": "dft", "energy_above_hull_meV_per_atom": 17, "magnetic_order": "none"}, "notes_on_the_results": {"notes": ["Every transition is moved up by 0.57 eV, which makes the least direct gap 1.22 eV, as in HSE06. That is also its band gap.", "The transition across r²SCAN's least direct gap, at Γ, is forbidden or nearly so: its Kane energy 2|p|²/m is under 0.01 eV. The first transition at that point whose mean Kane energy is 1 eV or more lies 2.36 eV higher.", "Some polarisation reaches 1 per μm at 1.35 eV, and at 1.65 eV all of them do, a spread of 0.30 eV. By axis, it is first reached at 1.65 eV along a, 1.50 eV along b and 1.35 eV along c.", "Up to 8 eV, the mean ε₂, smoothed, has peaks of 10 at 3.4 eV and 7.8 at 6.2 eV.", "Light of 589 nm lies above the direct gap, so the index there is the real part of a complex one, which we haven't tested and which can change fast with the wavelength. The mean index rises by 0.5880 from 656 to 486 nm, for an Abbe number of 4.0, which doesn't count, since the crystal absorbs at or near those wavelengths.", "Sunlight (AM1.5G) offers 38.9 mA/cm² above the band gap of 1.22 eV, of which a film 500 nm thick on a mirror, with no reflection at its front, absorbs 34.4. With only the radiative loss of a perfect absorber with that gap, a film's efficiency would be 29.3%.", "The remaining notes are on the crystal's structure and ground state.", "The crystal's relaxation began in space group Pmc2_1 with 12 atoms in the primitive cell, and ended within 0.03 Å of the higher symmetry of space group Pnma."]}, "run_times": {"this_property": ["HSE06 single point with band energies (12 atoms, 72 k-points, bands at 2 k-points): 2.7 min on 16 vCPUs (Intel Xeon).", "r²SCAN single point with independent-particle optics, 2 runs (12 atoms, 144 k-points): 19 s (1 k-point for the optics, 17 empty bands) and 7.4 min (43 empty bands) on 4 vCPUs (AMD EPYC).", "Together these used 73 vCPU-minutes."]}}